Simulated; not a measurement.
{"material": "amorphous SiO₂/largely crystalline HfO₂ with an oxide layer of Eu", "family": "dipole layers between amorphous silica and largely crystalline hafnia", "design": {"dopant": "Eu", "codopant": null, "share": 50}, "added_cations_1e14_per_cm2": {"Eu": 7.26}, "method": "Learned potentials made this structure. NEP89 quenched the two films, and PET-MAD relaxed them, and then, with every mass set to 25 u, melted the middle of the stack at 5000 K, held it at 3200 K for 4.5 ps, cooled it to 1400 K in 9 ps and then to 100 K, and relaxed it. r²SCAN in VASP at 420 eV (PAW, Γ point, dipole correction) then relaxed it for up to 12 steps, towards 0.12 eV/Å. Atoms tagged 0 stayed where the potentials put them, and those tagged 2 moved as one body. A threshold shift is the vacuum step of a blank, which is the same stack with a layer of HfO₂, less this stack's. The learned potential is poor for open 4f shells, so it melted Y in place of Eu, and only the DFT relaxation tells the two apart. There Eu is trivalent, with its 4f electrons held in the core, so their levels are left out of the gap. Our DFT code has no PAW file of Eu, Gd or Yb with 4f in the core, so VASP calculated these cells. The undoped ones are our DFT code's.", "check_against_measurements": "This method missed its check: for six elements, differences between mean shifts were 0.32 V off, where 0.25 was allowed and predicting no change gives 0.44. That supports a large change's direction, and not its size. The other quantities are unchecked. No measured shift was compared for Eu.", "limits": "There is no silicon channel, gate metal or fixed charge, and the layer was put at the interface by hand. The potentials have no explicit long-range electrostatics. PET-MAD's energies favour large dipoles more than r²SCAN's do, so it probably exaggerates differences between layers. The slab's free faces can set its gap. The melt's height is fixed by an assumed volume for each oxide, which the added thickness mostly repeats.", "note": "This is one small glass. Its step scatters from glass to glass by 0.6 to 1.2 V, depending on the layer, so only the mean of many is a prediction. A state's shares are of its weight inside VASP's PAW spheres, and another division would give other shares.", "zero_of_the_shifts": "The blank only adds HfO₂ to HfO₂, which should shift nothing, yet its vacuum step lies 0.26 ± 0.05 V from that of the stack with no layer, for an unknown cause. So the zero of these shifts is unsure by about that much, and those from the blank were mostly more negative than the measured ones.", "threshold_shift_of_all_cells_V": {"mean": -0.406, "standard_error": 0.071, "cells": 128, "mean_from_the_stack_with_no_layer": -0.141}, "r2SCAN": {"vacuum_step_hafnia_less_silica_eV": 0.453, "slab_gap_eV": 3.515, "highest_filled_state_shares": {"O": 0.85, "Si": 0.0, "Hf": 0.02, "Eu": 0.13}, "lowest_empty_state_shares": {"O": 0.56, "Si": 0.31, "Hf": 0.02, "Eu": 0.1}, "threshold_shift_V": -1.848, "largest_force_left_eV_per_angstrom": 0.095, "dopants": {"Eu": {"effective_coordination_number": 5.6, "oxygen_bond_angstrom": 2.309, "share_of_its_oxygens_on_Si": 0.24, "share_of_its_oxygens_on_Hf": 0.76}}, "Si_O_Si_bridges": 45, "oxygens_on_one_Si": 6, "O_O_bonds": 0}, "structure_from_the_learned_potentials": {"cell_angstrom": [10.5, 10.5, 29.0], "elements": "O O Si O Si O O O O O Si Si O O O O O O O Si O O Si O O O O O Si O O O O Si O Si O Si O O Si O O O Si O O O Si O Si Si Si Si Si O O O O O O O O O Si Si Si Si O Si O Si O O O Hf O O O O O O O Hf Hf O O O O O Hf Hf O O O O O O Hf Hf O O Hf O Hf O O Hf Hf O Hf Hf O O Hf O Hf O O Hf O O O O O O Hf O Hf O O Hf O O O Hf O Hf Hf O O Hf Hf O Eu Eu Eu Eu Eu O O O O Eu O O O O O O O O Eu Eu", "tags": "11101100100001111100010011001010101110101001101101000000001100000111111121221212111222211121221111211111122112211222122221212222112211121122211211111111111111111111", "positions_angstrom": [[1.998, 3.496, 11.851], [10.186, 4.68, 9.267], [2.411, 0.271, 9.209], [2.556, 7.418, 8.485], [2.689, 2.047, 11.65], [6.856, 1.867, 12.573], [2.048, 0.667, 7.658], [3.734, 3.728, 5.724], [1.388, 9.593, 9.63], [0.396, 8.59, 7.44], [4.088, 7.032, 8.134], [5.14, 9.681, 6.605], [4.251, 5.845, 7.047], [2.232, 1.008, 12.772], [1.66, 8.794, 15.14], [7.884, 4.206, 12.169], [0.166, 7.326, 9.63], [0.677, 5.651, 11.489], [7.866, 5.01, 7.335], [4.957, 4.532, 6.409], [5.914, 10.472, 7.807], [8.208, 0.006, 9.138], [1.022, 4.642, 8.298], [4.654, 8.32, 7.345], [6.284, 1.554, 10.074], [6.242, 8.966, 9.936], [7.579, 8.41, 7.636], [7.849, 2.363, 8.075], [8.318, 2.652, 12.159], [9.134, 9.117, 5.563], [9.178, 7.864, 18.121], [1.551, 3.405, 7.386], [7.038, 4.331, 9.701], [1.189, 8.236, 8.788], [3.83, 9.257, 16.345], [10.115, 5.978, 10.289], [4.328, 8.097, 11.472], [7.139, 3.821, 8.155], [6.07, 5.993, 11.601], [9.204, 5.132, 5.192], [2.072, 4.915, 11.087], [6.347, 9.361, 5.53], [3.873, 10.435, 5.932], [2.186, 4.842, 9.443], [4.863, 9.402, 10.662], [7.524, 7.031, 5.449], [7.721, 5.569, 16.489], [2.296, 1.575, 10.136], [2.306, 0.413, 6.074], [3.859, 10.074, 9.582], [7.704, 5.474, 5.787], [7.001, 9.549, 8.63], [0.225, 5.644, 5.58], [2.143, 3.384, 5.844], [7.676, 8.526, 6.01], [5.615, 3.677, 7.625], [6.231, 4.824, 5.38], [2.024, 1.841, 5.341], [4.845, 6.548, 9.45], [8.741, 2.135, 10.668], [0.423, 7.21, 5.124], [0.58, 5.734, 7.174], [1.295, 9.807, 5.408], [1.266, 4.502, 5.015], [0.193, 8.676, 5.848], [4.657, 6.55, 11.054], [7.368, 5.212, 11.016], [7.821, 1.533, 9.483], [8.591, 6.237, 10.737], [5.636, 1.492, 11.55], [4.313, 2.381, 11.708], [2.536, 8.249, 16.372], [9.188, 6.832, 22.15], [0.466, 2.896, 20.122], [7.438, 9.585, 23.924], [5.691, 8.296, 23.544], [1.826, 3.091, 17.941], [2.193, 4.312, 21.96], [7.288, 8.147, 19.811], [3.942, 1.902, 23.983], [0.238, 5.884, 16.658], [2.256, 5.609, 18.44], [5.826, 2.742, 17.966], [9.195, 3.054, 23.548], [0.44, 0.468, 22.45], [5.696, 4.304, 21.964], [0.444, 1.902, 23.977], [7.457, 2.88, 20.014], [1.626, 8.321, 17.759], [5.573, 0.052, 18.129], [9.189, 8.297, 23.542], [9.154, 9.206, 19.871], [3.936, 9.586, 23.918], [7.44, 7.145, 23.971], [5.677, 10.39, 14.764], [3.872, 2.943, 19.719], [4.022, 5.472, 20.265], [7.382, 0.142, 20.268], [7.44, 5.713, 22.444], [9.325, 4.278, 16.564], [9.399, 0.052, 18.453], [3.943, 8.21, 19.489], [5.635, 9.476, 19.901], [7.8, 2.815, 15.848], [2.188, 9.501, 19.81], [3.937, 7.147, 23.97], [3.94, 4.342, 23.916], [2.185, 4.057, 19.835], [0.502, 1.466, 18.548], [0.436, 9.588, 23.914], [3.939, 5.716, 22.444], [7.5, 6.57, 18.455], [0.31, 3.615, 15.363], [7.444, 1.9, 23.985], [3.941, 0.468, 22.456], [0.442, 4.343, 23.912], [4.095, 6.553, 18.435], [5.694, 9.555, 21.965], [2.191, 6.835, 22.146], [5.695, 3.051, 23.551], [2.193, 1.583, 22.162], [0.5, 0.208, 20.342], [5.69, 6.829, 22.154], [9.207, 5.314, 18.493], [2.188, 9.558, 21.96], [9.193, 4.308, 21.96], [2.193, 3.054, 23.546], [5.693, 1.579, 22.169], [5.879, 9.411, 16.544], [5.891, 7.669, 17.556], [9.191, 1.583, 22.164], [7.442, 0.466, 22.457], [0.45, 5.455, 20.299], [0.468, 8.188, 19.999], [0.332, 0.95, 16.589], [2.189, 8.299, 23.54], [3.964, 0.057, 20.423], [5.665, 3.897, 19.825], [0.439, 5.718, 22.438], [7.445, 4.341, 23.919], [9.184, 9.558, 21.964], [9.187, 3.937, 19.951], [0.377, 6.661, 18.578], [0.441, 7.147, 23.966], [6.07, 4.12, 16.309], [2.05, 4.666, 16.265], [3.483, 10.306, 14.311], [3.698, 1.885, 17.491], [10.014, 9.496, 16.39], [9.619, 10.381, 14.5], [5.695, 5.298, 18.285], [5.138, 10.466, 11.869], [3.253, 6.765, 16.426], [7.773, 0.926, 14.622], [9.29, 2.221, 13.301], [4.0, 3.782, 16.146], [7.405, 5.455, 20.253], [2.835, 1.352, 15.447], [7.732, 10.168, 16.482], [2.254, 0.435, 18.452], [3.41, 5.682, 11.577], [9.343, 2.839, 18.087], [7.544, 1.387, 18.296], [0.652, 1.593, 14.552]]}, "structure_after_r2SCAN": {"cell_angstrom": [10.5, 10.5, 29.0], "elements": "O O Si O Si O O O O O Si Si O O O O O O O Si O O Si O O O O O Si O O O O Si O Si O Si O O Si O O O Si O O O Si O Si Si Si Si Si O O O O O O O O O Si Si Si Si O Si O Si O O O Hf O O O O O O O Hf Hf O O O O O Hf Hf O O O O O O Hf Hf O O Hf O Hf O O Hf Hf O Hf Hf O O Hf O Hf O O Hf O O O O O O Hf O Hf O O Hf O O O Hf O Hf Hf O O Hf Hf O Eu Eu Eu Eu Eu O O O O Eu O O O O O O O O Eu Eu", "tags": "11101100100001111100010011001010101110101001101101000000001100000111111121221212111222211121221111211111122112211222122221212222112211121122211211111111111111111111", "positions_angstrom": [[2.08, 3.473, 11.82], [10.19, 4.675, 9.264], [2.44, 0.265, 9.216], [2.556, 7.418, 8.485], [2.812, 2.034, 11.65], [6.977, 1.822, 12.57], [2.048, 0.667, 7.658], [3.734, 3.728, 5.724], [1.4, 9.596, 9.622], [0.396, 8.59, 7.44], [4.088, 7.032, 8.134], [5.14, 9.681, 6.605], [4.251, 5.845, 7.047], [2.443, 0.98, 12.774], [2.071, 8.672, 15.272], [7.958, 4.164, 12.144], [0.187, 7.313, 9.635], [0.69, 5.613, 11.49], [7.866, 5.01, 7.335], [4.957, 4.532, 6.409], [5.914, 10.472, 7.807], [8.235, -0.006, 9.102], [1.022, 4.642, 8.298], [4.654, 8.32, 7.345], [6.346, 1.531, 10.071], [6.262, 8.962, 9.937], [7.579, 8.41, 7.636], [7.849, 2.363, 8.075], [8.435, 2.612, 12.162], [9.134, 9.117, 5.563], [9.555, 7.784, 18.328], [1.551, 3.405, 7.386], [7.048, 4.337, 9.695], [1.189, 8.236, 8.788], [4.172, 9.263, 16.537], [10.129, 5.97, 10.301], [4.396, 8.092, 11.504], [7.139, 3.821, 8.155], [6.086, 5.945, 11.609], [9.204, 5.132, 5.192], [2.096, 4.901, 11.083], [6.347, 9.361, 5.53], [3.873, 10.435, 5.932], [2.192, 4.85, 9.433], [4.896, 9.405, 10.688], [7.524, 7.031, 5.449], [8.137, 5.564, 16.654], [2.382, 1.574, 10.132], [2.306, 0.413, 6.074], [3.877, 10.036, 9.595], [7.704, 5.474, 5.787], [7.001, 9.549, 8.63], [0.225, 5.644, 5.58], [2.143, 3.384, 5.844], [7.676, 8.526, 6.01], [5.615, 3.677, 7.625], [6.231, 4.824, 5.38], [2.024, 1.841, 5.341], [4.852, 6.563, 9.452], [8.814, 2.128, 10.638], [0.423, 7.21, 5.124], [0.58, 5.734, 7.174], [1.295, 9.807, 5.408], [1.266, 4.502, 5.015], [0.193, 8.676, 5.848], [4.687, 6.545, 11.062], [7.4, 5.183, 11.026], [7.876, 1.522, 9.476], [8.606, 6.228, 10.746], [5.735, 1.496, 11.565], [4.43, 2.42, 11.67], [2.928, 8.194, 16.554], [9.579, 6.693, 22.293], [0.859, 2.795, 20.264], [7.829, 9.446, 24.066], [6.082, 8.157, 23.687], [2.203, 3.012, 18.084], [2.583, 4.174, 22.103], [7.638, 8.072, 19.943], [4.333, 1.763, 24.125], [0.588, 5.859, 16.845], [2.641, 5.545, 18.611], [6.187, 2.706, 18.107], [9.585, 2.915, 23.691], [0.831, 0.33, 22.592], [6.087, 4.165, 22.106], [0.835, 1.764, 24.12], [7.849, 2.814, 20.141], [1.98, 8.251, 17.905], [5.946, -0.044, 18.258], [9.58, 8.158, 23.685], [9.534, 9.129, 20.023], [4.326, 9.448, 24.061], [7.83, 7.006, 24.113], [5.999, 10.197, 14.852], [4.257, 2.879, 19.865], [4.415, 5.382, 20.418], [7.774, 0.042, 20.413], [7.831, 5.574, 22.587], [9.696, 4.262, 16.739], [9.809, -0.04, 18.596], [4.327, 8.139, 19.619], [6.02, 9.417, 20.056], [8.185, 2.74, 16.002], [2.563, 9.417, 19.973], [4.328, 7.008, 24.113], [4.331, 4.203, 24.058], [2.566, 3.959, 19.982], [0.882, 1.383, 18.694], [0.826, 9.449, 24.057], [4.329, 5.577, 22.587], [7.882, 6.5, 18.636], [0.603, 3.622, 15.46], [7.835, 1.761, 24.128], [4.332, 0.33, 22.599], [0.833, 4.204, 24.054], [4.483, 6.469, 18.624], [6.085, 9.416, 22.108], [2.582, 6.696, 22.289], [6.085, 2.912, 23.693], [2.584, 1.444, 22.304], [0.877, 0.109, 20.491], [6.081, 6.69, 22.296], [9.581, 5.253, 18.668], [2.578, 9.42, 22.103], [9.583, 4.169, 22.103], [2.584, 2.915, 23.689], [6.084, 1.44, 22.311], [6.224, 9.3, 16.683], [6.274, 7.581, 17.672], [9.582, 1.444, 22.307], [7.832, 0.327, 22.6], [0.834, 5.343, 20.449], [0.856, 8.103, 20.158], [0.692, 0.89, 16.719], [2.58, 8.16, 23.682], [4.343, -0.038, 20.564], [6.056, 3.816, 19.974], [0.83, 5.579, 22.581], [7.836, 4.202, 24.061], [9.575, 9.419, 22.106], [9.585, 3.851, 20.101], [0.756, 6.584, 18.767], [0.831, 7.008, 24.109], [6.437, 4.102, 16.42], [2.428, 4.614, 16.391], [3.763, 10.178, 14.376], [4.085, 1.75, 17.601], [10.38, 9.384, 16.52], [9.948, 10.331, 14.58], [6.088, 5.238, 18.457], [5.206, 10.475, 11.878], [3.675, 6.727, 16.611], [8.051, 0.846, 14.704], [9.456, 2.201, 13.265], [4.363, 3.655, 16.23], [7.792, 5.366, 20.413], [3.138, 1.305, 15.466], [8.067, 10.071, 16.6], [2.601, 0.337, 18.603], [3.415, 5.706, 11.57], [9.764, 2.796, 18.229], [7.932, 1.322, 18.384], [0.934, 1.579, 14.638]]}, "run_times": ["melt and quench of 2 cells with the learned potential PET-MAD, 64 runs (164 atoms): 2,331 to 5,099 s each on 4 vCPUs (AMD EPYC, Intel Xeon).", "r²SCAN relaxation in VASP, 128 runs (164 atoms): 930 to 4,250 s each on 16 vCPUs (AMD EPYC, Intel Xeon).", "HSE06 single point in VASP, 4 runs (164 atoms): 1,273 to 1,551 s each on 16 vCPUs (AMD EPYC)."]}